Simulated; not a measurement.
{"material": "AuCu on AlN(000-1)", "family": "contacts to nitride semiconductors", "design": {"semiconductor": "AlN", "face": "(000-1)", "contact": "AuCu"}, "name": "AuCu on AlN(000-1)", "semiconductor": "AlN", "semiconductor_face": "(000-1)", "contact": "AuCu", "contact_structure": "relaxed from COD 9004223", "contact_space_group": "P4/mmm", "spin": "none, so any magnetic order is left out", "terminating_element": null, "segregated_element": null, "method": "Periodic cells of alternating semiconductor and contact, each with two interfaces and its own orientation of the contact, which takes the strain. The learned potential PET-MAD chose each cell's endings and arrangement. Our DFT code then relaxed all but the semiconductor's middle in r²SCAN (PAW, 480 eV). A barrier joins r²SCAN's Fermi level to the bulk's HSE06 band edges through the electrostatic potential in that middle, with spin–orbit coupling in the valence edge. It is the named face's, and the interface energy is the mean of that face's and the opposite one's. The interface energy is against the bulk semiconductor and the strained contact, whose strain energy is the learned potential's, at the chemical potentials given, which are in the middle of any range that is left free, and against the pure element for any added atoms. That with no reservoir has each cell at the potentials that favour it least, of those that the two crystals allow. A relaxation has settled once its forces are under 0.12 eV/Å and the next step promises under 0.03 eV, or once they are under 0.35 eV/Å and two steps have gained under 0.03 eV.", "check_against_measurements": {"summary": "This method failed its comparison with measurements on such contacts. Against published electron barriers of 13 contacts on GaN and AlN, it was 1.16 eV off (root mean square), though studies of n-type and p-type layers differ by more than that among themselves. Within one study, the difference between two contacts was 1.00 eV off, which is worse than the 0.42 eV of predicting none. AlGaN₂, BN, most compounds and interface energies are unchecked. That comparison came before the search was made to favour stoichiometric faces, and a rerun of most of its cases was still worse than predicting none. The calculated gaps of GaN and AlN are 3.15 and 5.61 eV, against a measured 3.43 (Liu et al., MRS Proceedings) and 6.02 (Physical Review B 82, 075208, 2010). So these values are this method's, and aren't known to be a real contact's.", "properties": {}}, "notes": ["on this polar face the barrier is rough, as the potential's slope in the semiconductor's middle is followed in a straight line to the face", "every interface is clean and at 0 K; the search lets the outer 3 to 4 Å of each crystal mix, which for a reactive metal can take up most or all of the contact, as that may be only 11 Å thick", "the search is short and can miss the lowest arrangement, and the barriers have no image lowering or band bending", "the k-mesh is shifted to leave out the zone's centre, so states at a band's very edge aren't sampled; a negative barrier means that the Fermi level lies in the band, and its size is rough", "VASP supplied the band edges' small steps from the k-mesh to the true extrema, and the spin–orbit shift", "in choosing the cells, any more or less N than a stoichiometric face has was priced at whichever end of the semiconductor's range of chemical potentials favours it least", "the search could add or remove outer atoms, so the element that meets the contact needn't be the one that usually ends this face"], "electron_barrier_eV": 4.18, "hole_barrier_eV": 1.42, "hse06_band_gap_eV": 5.61, "interface_energy_J_per_m2": 1.81, "interface_energy_with_no_reservoir_J_per_m2": 1.82, "values_are": "means over the cells", "cells_without_a_result": 0, "barrier_standard_error_eV": 0.17, "barrier_standard_error_is": "from these cells' scatter", "chemical_potentials_against_the_elements_eV": {"Al": -1.63, "N": -1.63, "Au": -0.06, "Cu": -0.06}, "cells": [{"contact_face": "(110)", "contact_strains_percent": [2.1, 0.7], "area_angstrom2": 58.5, "formula": "Al63Au28Cu28N63", "electron_barrier_eV": 3.93, "hole_barrier_eV": 1.68, "interface_energy_J_per_m2": 1.94, "rough_electron_barrier_at_the_opposite_face_eV": 2.48, "k_mesh": [4, 4, 1], "largest_force_eV_per_angstrom": 0.086, "relaxation_settled": true, "thickest_mixed_layer_angstrom": 0.0, "contact_atoms": 56, "contact_atoms_over_3.6_angstrom_from_the_semiconductors": 40, "structure_from_the_learned_potential": {"lattice_angstrom": [[6.212, 5.38, 0.0], [-7.765, 2.69, 0.0], [-2.717, 1.999, 36.95]], "species": ["Cu", "Cu", "Au", "Au", "Au", "Au", "Cu", "Cu", "Cu", "Cu", "Cu", "Au", "Au", "Au", "Au", "Au", "Al", "Al", "Al", "Al", "Al", "Al", "Al", "N", "N", "N", "N", "N", "N", "N", "Al", "Al", "Al", "Al", "Al", "Al", "Al", "N", "N", "N", "N", "N", "N", "N", "Al", "Al", "Al", "Al", "Al", "Al", "Al", "N", "N", "N", "N", "N", "N", "N", "Al", "Al", "Al", "Al", "Al", "Al", "Al", "N", "N", "N", "N", "N", "N", "N", "Al", "Al", "Al", "Al", "Al", "Al", "Al", "N", "N", "N", "N", "N", "N", "N", "Al", "Al", "Al", "Al", "Al", "Al", "Al", "N", "N", "N", "N", "N", "N", "N", "Al", "Al", "Al", "Al", "Al", "Al", "Al", "N", "N", "N", "N", "N", "N", "N", "Al", "Al", "Al", "Al", "Al", "Al", "Al", "N", "N", "N", "N", "N", "N", "N", "Al", "Al", "Al", "Al", "Al", "Al", "Al", "N", "N", "N", "N", "N", "N", "N", "Cu", "Cu", "Cu", "Cu", "Cu", "Au", "Au", "Au", "Cu", "Au", "Au", "Cu", "Au", "Au", "Cu", "Cu", "Au", "Au", "Au", "Au", "Cu", "Cu", "Cu", "Cu", "Au", "Au", "Au", "Au", "Cu", "Cu", "Cu", "Cu", "Au", "Au", "Au", "Au", "Cu", "Cu", "Cu", "Cu"], "cartesian_positions_angstrom": [[0.664, 3.012, -14.715], [3.779, 5.674, -14.714], [0.261, 0.325, -14.738], [3.408, 2.995, -14.734], [-2.053, 2.992, -14.733], [1.067, 5.672, -14.725], [-4.76, 2.99, -14.652], [-1.657, 5.692, -14.647], [-3.243, 4.326, -12.722], [2.177, 4.361, -12.723], [-0.854, 1.618, -12.713], [1.811, 1.791, -12.644], [-0.561, 4.236, -12.588], [-3.464, 1.604, -12.578], [4.817, 4.336, -12.549], [-0.099, 7.058, -12.476], [-1.555, 2.708, -10.307], [-4.674, 2.651, -10.304], [3.127, 5.398, -10.306], [-1.545, 8.028, -10.282], [-3.11, 5.423, -10.273], [-0.004, 5.385, -10.238], [1.552, 2.68, -10.224], [-3.123, 3.6, -9.728], [-1.529, 0.91, -9.692], [3.096, 3.601, -9.675], [-6.212, 3.565, -9.664], [-0.0, 3.578, -9.66], [1.564, 6.254, -9.652], [-1.555, 6.259, -9.624], [-3.113, 3.59, -7.766], [-1.546, 0.901, -7.754], [3.105, 3.594, -7.743], [-6.212, 3.578, -7.739], [1.559, 6.271, -7.736], [-0.004, 3.586, -7.734], [-1.554, 6.274, -7.718], [-1.562, 2.694, -7.189], [-4.654, 2.689, -7.184], [1.554, 2.688, -7.183], [-3.114, 5.375, -7.181], [3.116, 5.382, -7.177], [-0.002, 0.002, -7.171], [0.004, 5.377, -7.167], [-4.656, 2.69, -5.267], [-3.109, 5.376, -5.264], [-1.557, 2.691, -5.269], [0.002, 5.378, -5.258], [-0.0, 0.002, -5.26], [1.554, 2.688, -5.265], [3.11, 5.381, -5.264], [-6.209, 3.585, -4.69], [3.105, 3.586, -4.69], [-3.106, 3.586, -4.688], [-1.555, 6.275, -4.69], [-1.552, 0.9, -4.687], [-0.002, 3.583, -4.691], [1.555, 6.276, -4.689], [-6.212, 3.586, -2.781], [3.106, 3.586, -2.781], [-3.106, 3.586, -2.781], [-1.553, 6.276, -2.781], [-1.553, 0.897, -2.781], [0.0, 3.586, -2.781], [1.553, 6.276, -2.781], [-4.659, 2.69, -2.193], [-3.106, 5.38, -2.193], [-1.553, 2.69, -2.193], [0.0, 5.38, -2.193], [0.0, 0.0, -2.193], [1.553, 2.69, -2.193], [3.106, 5.38, -2.193], [-4.659, 2.69, -0.294], [-3.106, 5.38, -0.294], [-1.553, 2.69, -0.294], [0.0, 5.38, -0.294], [0.0, 0.0, -0.294], [1.553, 2.69, -0.294], [3.106, 5.38, -0.294], [-6.212, 3.586, 0.294], [3.106, 3.586, 0.294], [-3.106, 3.586, 0.294], [-1.553, 6.276, 0.294], [-1.553, 0.897, 0.294], [0.0, 3.586, 0.294], [1.553, 6.276, 0.294], [-6.212, 3.586, 2.193], [3.106, 3.586, 2.193], [-3.106, 3.586, 2.193], [-1.553, 6.276, 2.193], [-1.553, 0.897, 2.193], [0.0, 3.586, 2.193], [1.553, 6.276, 2.193], [-4.659, 2.69, 2.781], [-3.106, 5.38, 2.781], [-1.553, 2.69, 2.781], [0.0, 5.38, 2.781], [0.0, 0.0, 2.781], [1.553, 2.69, 2.781], [3.106, 5.38, 2.781], [-4.658, 2.69, 4.691], [-3.104, 5.379, 4.68], [-1.552, 2.69, 4.688], [0.001, 5.378, 4.688], [0.001, 0.0, 4.686], [1.553, 2.689, 4.686], [3.107, 5.379, 4.684], [-6.214, 3.588, 5.271], [3.109, 3.584, 5.266], [-3.104, 3.592, 5.268], [-1.556, 6.274, 5.267], [-1.554, 0.895, 5.267], [0.002, 3.585, 5.273], [1.555, 6.273, 5.27], [3.112, 3.586, 7.168], [-1.557, 6.278, 7.172], [-3.105, 3.595, 7.175], [-1.554, 0.893, 7.174], [1.558, 6.272, 7.179], [-0.002, 3.585, 7.182], [-6.214, 3.587, 7.181], [-4.654, 2.691, 7.73], [-0.006, 5.383, 7.748], [-1.56, 2.685, 7.746], [-1.557, 8.063, 7.752], [1.564, 2.699, 7.758], [3.112, 5.366, 7.76], [-3.108, 5.389, 7.783], [-4.647, 2.692, 9.636], [-0.007, 5.377, 9.653], [-1.573, 2.669, 9.66], [1.569, 2.684, 9.668], [-1.559, 8.056, 9.669], [3.127, 5.365, 9.674], [-3.103, 5.37, 9.703], [-6.208, 3.577, 10.118], [1.561, 6.272, 10.124], [-0.004, 3.579, 10.143], [-3.114, 3.582, 10.206], [-1.546, 0.884, 10.209], [-1.546, 6.273, 10.274], [3.108, 3.593, 10.34], [-3.376, 3.721, 12.129], [2.042, 3.753, 12.131], [-0.817, 6.245, 12.133], [-1.439, 0.888, 12.144], [-3.282, 6.372, 12.215], [-0.622, 3.515, 12.262], [1.966, 6.461, 12.261], [-6.27, 3.608, 12.283], [-2.037, 4.987, 14.091], [-4.686, 4.988, 14.143], [-1.732, 7.679, 14.146], [3.362, 5.006, 14.111], [-2.425, 2.302, 14.176], [0.659, 5.009, 14.238], [0.341, 2.259, 14.284], [-5.18, 2.335, 14.309], [-6.317, 3.648, 16.244], [-3.21, 6.337, 16.177], [-0.894, 3.658, 16.201], [2.246, 6.33, 16.21], [-1.263, 0.959, 16.201], [1.849, 3.633, 16.186], [-3.6, 3.648, 16.202], [-0.508, 6.356, 16.202], [-1.667, 7.681, 18.219], [-4.756, 4.998, 18.212], [-2.428, 2.303, 18.21], [0.672, 4.994, 18.203], [3.394, 4.985, 18.204], [0.279, 2.312, 18.22], [-5.148, 2.296, 18.23], [-2.049, 4.999, 18.217], [-3.222, 6.349, 20.232], [-6.324, 3.656, 20.229], [2.241, 6.323, 20.224], [-0.875, 3.647, 20.232], [1.833, 3.646, 20.219], [-1.267, 0.962, 20.242], [-0.491, 6.339, 20.225], [-3.6, 3.648, 20.216]]}, "structure_relaxed_in_r2scan": {"lattice_angstrom": [[6.212, 5.38, 0.0], [-7.765, 2.69, 0.0], [-2.7, 2.05, 36.838]], "species": ["Cu", "Cu", "Au", "Au", "Au", "Au", "Cu", "Cu", "Cu", "Cu", "Cu", "Au", "Au", "Au", "Au", "Au", "Al", "Al", "Al", "Al", "Al", "Al", "Al", "N", "N", "N", "N", "N", "N", "N", "Al", "Al", "Al", "Al", "Al", "Al", "Al", "N", "N", "N", "N", "N", "N", "N", "Al", "Al", "Al", "Al", "Al", "Al", "Al", "N", "N", "N", "N", "N", "N", "N", "Al", "Al", "Al", "Al", "Al", "Al", "Al", "N", "N", "N", "N", "N", "N", "N", "Al", "Al", "Al", "Al", "Al", "Al", "Al", "N", "N", "N", "N", "N", "N", "N", "Al", "Al", "Al", "Al", "Al", "Al", "Al", "N", "N", "N", "N", "N", "N", "N", "Al", "Al", "Al", "Al", "Al", "Al", "Al", "N", "N", "N", "N", "N", "N", "N", "Al", "Al", "Al", "Al", "Al", "Al", "Al", "N", "N", "N", "N", "N", "N", "N", "Al", "Al", "Al", "Al", "Al", "Al", "Al", "N", "N", "N", "N", "N", "N", "N", "Cu", "Cu", "Cu", "Cu", "Cu", "Au", "Au", "Au", "Cu", "Au", "Au", "Cu", "Au", "Au", "Cu", "Cu", "Au", "Au", "Au", "Au", "Cu", "Cu", "Cu", "Cu", "Au", "Au", "Au", "Au", "Cu", "Cu", "Cu", "Cu", "Au", "Au", "Au", "Au", "Cu", "Cu", "Cu", "Cu"], "cartesian_positions_angstrom": [[0.656, 2.967, -14.693], [3.767, 5.616, -14.674], [0.244, 0.28, -14.702], [3.405, 2.935, -14.688], [-2.063, 2.948, -14.688], [1.056, 5.623, -14.69], [-4.766, 2.946, -14.621], [-1.674, 5.645, -14.618], [-3.238, 4.276, -12.706], [2.204, 4.316, -12.71], [-0.872, 1.582, -12.711], [1.789, 1.744, -12.627], [-0.549, 4.211, -12.586], [-3.473, 1.567, -12.559], [4.843, 4.296, -12.527], [-0.089, 7.025, -12.456], [-1.548, 2.726, -10.32], [-4.674, 2.662, -10.317], [3.125, 5.414, -10.317], [-1.539, 8.038, -10.286], [-3.106, 5.443, -10.278], [-0.008, 5.388, -10.239], [1.553, 2.681, -10.237], [-3.121, 3.614, -9.732], [-1.527, 0.924, -9.699], [3.093, 3.614, -9.678], [-6.209, 3.571, -9.649], [0.007, 3.584, -9.646], [1.559, 6.262, -9.647], [-1.554, 6.27, -9.613], [-3.112, 3.599, -7.784], [-1.544, 0.911, -7.771], [3.103, 3.602, -7.758], [-6.209, 3.585, -7.745], [1.559, 6.278, -7.747], [-0.002, 3.592, -7.741], [-1.553, 6.282, -7.724], [-1.563, 2.702, -7.187], [-4.651, 2.695, -7.18], [1.556, 2.695, -7.176], [-3.115, 5.382, -7.18], [3.119, 5.39, -7.178], [-0.002, 0.011, -7.167], [0.005, 5.384, -7.162], [-4.654, 2.694, -5.27], [-3.11, 5.38, -5.268], [-1.558, 2.695, -5.272], [0.002, 5.383, -5.259], [-0.002, 0.007, -5.262], [1.554, 2.693, -5.266], [3.111, 5.385, -5.269], [-6.209, 3.588, -4.689], [3.106, 3.591, -4.689], [-3.106, 3.59, -4.687], [-1.555, 6.279, -4.69], [-1.553, 0.904, -4.687], [-0.001, 3.587, -4.69], [1.556, 6.28, -4.689], [-6.212, 3.586, -2.781], [3.106, 3.586, -2.781], [-3.106, 3.586, -2.781], [-1.553, 6.276, -2.781], [-1.553, 0.897, -2.781], [0.0, 3.586, -2.781], [1.553, 6.276, -2.781], [-4.659, 2.69, -2.193], [-3.106, 5.38, -2.193], [-1.553, 2.69, -2.193], [0.0, 5.38, -2.193], [0.0, 0.0, -2.193], [1.553, 2.69, -2.193], [3.106, 5.38, -2.193], [-4.659, 2.69, -0.294], [-3.106, 5.38, -0.294], [-1.553, 2.69, -0.294], [0.0, 5.38, -0.294], [0.0, 0.0, -0.294], [1.553, 2.69, -0.294], [3.106, 5.38, -0.294], [-6.212, 3.586, 0.294], [3.106, 3.586, 0.294], [-3.106, 3.586, 0.294], [-1.553, 6.276, 0.294], [-1.553, 0.897, 0.294], [0.0, 3.586, 0.294], [1.553, 6.276, 0.294], [-6.212, 3.586, 2.193], [3.106, 3.586, 2.193], [-3.106, 3.586, 2.193], [-1.553, 6.276, 2.193], [-1.553, 0.897, 2.193], [0.0, 3.586, 2.193], [1.553, 6.276, 2.193], [-4.659, 2.69, 2.781], [-3.106, 5.38, 2.781], [-1.553, 2.69, 2.781], [0.0, 5.38, 2.781], [0.0, 0.0, 2.781], [1.553, 2.69, 2.781], [3.106, 5.38, 2.781], [-4.66, 2.689, 4.69], [-3.106, 5.378, 4.68], [-1.554, 2.689, 4.688], [-0.001, 5.377, 4.687], [-0.002, -0.001, 4.685], [1.551, 2.688, 4.685], [3.105, 5.378, 4.684], [-6.216, 3.586, 5.269], [3.106, 3.583, 5.266], [-3.107, 3.59, 5.269], [-1.556, 6.274, 5.267], [-1.556, 0.894, 5.268], [-0.0, 3.584, 5.271], [1.553, 6.272, 5.268], [3.108, 3.584, 7.166], [-1.56, 6.276, 7.17], [-3.108, 3.59, 7.175], [-1.557, 0.889, 7.175], [1.554, 6.271, 7.176], [-0.005, 3.582, 7.179], [-6.217, 3.584, 7.176], [-4.66, 2.689, 7.736], [-0.008, 5.38, 7.75], [-1.562, 2.682, 7.748], [-1.557, 8.061, 7.756], [1.559, 2.694, 7.759], [3.106, 5.366, 7.761], [-3.111, 5.387, 7.78], [-4.655, 2.692, 9.64], [-0.012, 5.375, 9.652], [-1.58, 2.669, 9.66], [1.562, 2.684, 9.665], [-1.563, 8.058, 9.672], [3.121, 5.366, 9.677], [-3.11, 5.37, 9.696], [-6.214, 3.579, 10.144], [1.556, 6.273, 10.141], [-0.012, 3.577, 10.148], [-3.122, 3.584, 10.206], [-1.55, 0.882, 10.214], [-1.553, 6.272, 10.277], [3.103, 3.593, 10.334], [-3.349, 3.718, 12.133], [2.095, 3.763, 12.132], [-0.822, 6.284, 12.128], [-1.435, 0.889, 12.15], [-3.26, 6.376, 12.214], [-0.573, 3.532, 12.248], [1.952, 6.478, 12.255], [-6.271, 3.618, 12.288], [-2.022, 4.98, 14.052], [-4.676, 5.003, 14.136], [-1.725, 7.68, 14.157], [3.374, 5.01, 14.089], [-2.418, 2.298, 14.163], [0.665, 5.013, 14.238], [0.337, 2.272, 14.282], [-5.174, 2.345, 14.31], [-6.321, 3.659, 16.226], [-3.193, 6.324, 16.154], [-0.908, 3.675, 16.178], [2.257, 6.319, 16.189], [-1.256, 0.965, 16.185], [1.851, 3.632, 16.167], [-3.605, 3.64, 16.179], [-0.496, 6.367, 16.186], [-1.661, 7.679, 18.201], [-4.76, 4.997, 18.186], [-2.428, 2.304, 18.191], [0.677, 4.992, 18.176], [3.401, 4.982, 18.162], [0.279, 2.318, 18.182], [-5.14, 2.297, 18.191], [-2.051, 4.998, 18.182], [-3.221, 6.355, 20.171], [-6.322, 3.652, 20.175], [2.243, 6.321, 20.164], [-0.87, 3.648, 20.172], [1.838, 3.642, 20.163], [-1.268, 0.964, 20.19], [-0.479, 6.332, 20.176], [-3.601, 3.658, 20.163]]}}, {"contact_face": "(001)", "contact_strains_percent": [-5.9, -6.8], "area_angstrom2": 58.5, "formula": "Al63Au32Cu32N63", "electron_barrier_eV": 3.87, "hole_barrier_eV": 1.74, "interface_energy_J_per_m2": 1.59, "rough_electron_barrier_at_the_opposite_face_eV": 2.37, "k_mesh": [6, 4, 1], "largest_force_eV_per_angstrom": 0.01, "relaxation_settled": true, "thickest_mixed_layer_angstrom": 0.0, "contact_atoms": 64, "contact_atoms_over_3.6_angstrom_from_the_semiconductors": 48, "structure_from_the_learned_potential": {"lattice_angstrom": [[4.659, 2.69, 0.0], [-7.765, 8.069, 0.0], [0.407, -0.909, 38.437]], "species": ["Cu", "Cu", "Cu", "Cu", "Cu", "Cu", "Cu", "Cu", "Au", "Au", "Au", "Au", "Au", "Au", "Au", "Au", "Al", "Al", "Al", "Al", "Al", "Al", "Al", "N", "N", "N", "N", "N", "N", "N", "Al", "Al", "Al", "Al", "Al", "Al", "Al", "N", "N", "N", "N", "N", "N", "N", "Al", "Al", "Al", "Al", "Al", "Al", "Al", "N", "N", "N", "N", "N", "N", "N", "Al", "Al", "Al", "Al", "Al", "Al", "Al", "N", "N", "N", "N", "N", "N", "N", "Al", "Al", "Al", "Al", "Al", "Al", "Al", "N", "N", "N", "N", "N", "N", "N", "Al", "Al", "Al", "Al", "Al", "Al", "Al", "N", "N", "N", "N", "N", "N", "N", "Al", "Al", "Al", "Al", "Al", "Al", "Al", "N", "N", "N", "N", "N", "N", "N", "Al", "Al", "Al", "Al", "Al", "Al", "Al", "N", "N", "N", "N", "N", "N", "N", "Al", "Al", "Al", "Al", "Al", "Al", "Al", "N", "N", "N", "N", "N", "N", "N", "Cu", "Cu", "Cu", "Cu", "Cu", "Cu", "Cu", "Cu", "Au", "Au", "Au", "Au", "Au", "Au", "Au", "Au", "Cu", "Cu", "Cu", "Cu", "Cu", "Cu", "Cu", "Cu", "Au", "Au", "Au", "Au", "Au", "Au", "Au", "Au", "Cu", "Cu", "Cu", "Cu", "Cu", "Cu", "Cu", "Cu", "Au", "Au", "Au", "Au", "Au", "Au", "Au", "Au"], "cartesian_positions_angstrom": [[-1.184, 5.632, -14.708], [-3.512, 4.288, -14.708], [-4.883, 6.635, -14.707], [0.163, 3.27, -14.705], [-2.527, 7.996, -14.705], [2.524, 4.633, -14.703], [1.516, 0.916, -14.701], [3.89, 2.286, -14.699], [2.024, 2.777, -12.781], [-4.384, 8.492, -12.78], [0.655, 5.125, -12.759], [-3.035, 6.135, -12.753], [-0.704, 7.48, -12.723], [-1.674, 3.783, -12.714], [-6.711, 7.15, -12.676], [-0.305, 1.437, -12.664], [0.014, 0.008, -10.294], [-1.539, 2.69, -10.28], [-1.546, 8.077, -10.273], [-3.104, 5.381, -10.244], [0.002, 5.376, -10.235], [-4.667, 8.068, -10.221], [1.546, 2.683, -10.218], [-3.103, 8.967, -9.679], [-3.1, 3.586, -9.676], [3.109, 3.586, -9.678], [-1.549, 6.278, -9.674], [-4.658, 6.276, -9.662], [0.0, 3.585, -9.657], [-6.213, 8.965, -9.65], [-3.105, 8.969, -7.742], [3.108, 3.587, -7.741], [-3.103, 3.585, -7.74], [-1.553, 6.279, -7.739], [-4.66, 6.275, -7.734], [-0.002, 3.586, -7.732], [1.55, 0.895, -7.729], [0.0, 5.382, -7.183], [-3.104, 5.378, -7.183], [-1.555, 8.07, -7.18], [-4.657, 8.069, -7.181], [-1.554, 2.688, -7.179], [1.554, 2.691, -7.18], [4.656, 2.688, -7.177], [-4.657, 8.07, -5.262], [-3.105, 5.379, -5.263], [-1.553, 8.069, -5.262], [-1.553, 2.689, -5.261], [0.001, 5.38, -5.263], [-0.001, -0.001, -5.26], [1.555, 2.69, -5.261], [1.553, 0.896, -4.692], [-4.659, 6.276, -4.692], [-3.105, 8.965, -4.69], [-3.106, 3.586, -4.691], [-1.553, 6.275, -4.692], [3.106, 3.586, -4.69], [0.0, 3.586, -4.692], [1.553, 0.897, -2.781], [-4.659, 6.276, -2.781], [-3.106, 8.966, -2.781], [-3.106, 3.586, -2.781], [-1.553, 6.276, -2.781], [3.106, 3.586, -2.781], [0.0, 3.586, -2.781], [-4.659, 8.069, -2.193], [-3.106, 5.38, -2.193], [-1.553, 8.069, -2.193], [-1.553, 2.69, -2.193], [0.0, 5.38, -2.193], [0.0, 0.0, -2.193], [1.553, 2.69, -2.193], [-4.659, 8.069, -0.294], [-3.106, 5.38, -0.294], [-1.553, 8.069, -0.294], [-1.553, 2.69, -0.294], [0.0, 5.38, -0.294], [0.0, 0.0, -0.294], [1.553, 2.69, -0.294], [1.553, 0.897, 0.294], [-4.659, 6.276, 0.294], [-3.106, 8.966, 0.294], [-3.106, 3.586, 0.294], [-1.553, 6.276, 0.294], [3.106, 3.586, 0.294], [0.0, 3.586, 0.294], [1.553, 0.897, 2.193], [-4.659, 6.276, 2.193], [-3.106, 8.966, 2.193], [-3.106, 3.586, 2.193], [-1.553, 6.276, 2.193], [3.106, 3.586, 2.193], [0.0, 3.586, 2.193], [-4.659, 8.069, 2.781], [-3.106, 5.38, 2.781], [-1.553, 8.069, 2.781], [-1.553, 2.69, 2.781], [0.0, 5.38, 2.781], [0.0, 0.0, 2.781], [1.553, 2.69, 2.781], [-4.658, 8.07, 4.685], [-3.105, 5.377, 4.686], [-1.551, 8.069, 4.685], [-1.552, 2.69, 4.686], [0.002, 5.38, 4.683], [-0.001, 0.001, 4.687], [1.555, 2.691, 4.683], [1.552, 0.899, 5.268], [-4.658, 6.276, 5.269], [-3.105, 8.965, 5.268], [-3.106, 3.583, 5.275], [-1.55, 6.274, 5.268], [3.104, 3.588, 5.275], [0.002, 3.587, 5.269], [-0.001, 3.586, 7.17], [-1.552, 6.275, 7.171], [1.553, 0.898, 7.172], [-3.106, 8.968, 7.174], [-4.658, 6.275, 7.175], [-3.102, 3.586, 7.182], [3.107, 3.589, 7.182], [0.003, 0.003, 7.751], [-3.101, 5.381, 7.752], [-4.662, 8.071, 7.751], [-1.553, 8.065, 7.753], [-1.545, 2.694, 7.762], [1.546, 2.692, 7.768], [-0.002, 5.373, 7.769], [-4.648, 8.068, 9.658], [0.004, 0.006, 9.66], [-3.097, 5.377, 9.661], [-1.546, 8.076, 9.66], [0.018, 5.39, 9.671], [1.572, 2.696, 9.672], [-1.548, 2.691, 9.672], [-3.094, 3.588, 10.186], [-4.65, 6.271, 10.186], [3.115, 3.593, 10.186], [-3.104, 8.972, 10.188], [1.554, 0.896, 10.24], [-1.551, 6.271, 10.249], [-0.005, 3.582, 10.318], [-0.79, 4.632, 12.005], [0.495, 2.424, 12.014], [-2.037, 6.905, 12.056], [-5.922, 8.272, 12.057], [-3.373, 9.252, 12.07], [-4.559, 5.928, 12.072], [2.956, 3.628, 12.09], [-3.16, 3.46, 12.09], [1.063, 4.218, 14.0], [-0.284, 6.574, 14.03], [-1.274, 2.87, 14.023], [2.432, 1.874, 14.034], [0.098, 0.527, 14.031], [-1.637, 8.935, 14.043], [-3.967, 7.59, 14.045], [-2.619, 5.227, 14.035], [-3.49, 9.444, 15.97], [2.906, 3.725, 15.965], [-3.105, 3.372, 15.966], [-4.456, 5.731, 15.971], [-5.82, 8.095, 15.971], [0.58, 2.381, 15.963], [-0.77, 4.721, 15.963], [-2.125, 7.08, 15.97], [-3.974, 7.586, 17.906], [2.43, 1.871, 17.907], [1.069, 4.222, 17.913], [-0.288, 6.576, 17.911], [-1.644, 8.932, 17.911], [0.1, 0.526, 17.911], [-1.26, 2.876, 17.914], [-2.617, 5.23, 17.908], [-3.495, 9.433, 19.848], [2.912, 3.714, 19.849], [-3.104, 3.381, 19.848], [-4.459, 5.739, 19.846], [-5.815, 8.093, 19.847], [0.589, 2.374, 19.849], [-0.775, 4.727, 19.849], [-2.136, 7.081, 19.847], [-3.975, 7.584, 21.8], [2.431, 1.867, 21.802], [1.071, 4.219, 21.793], [-0.288, 6.574, 21.784], [-1.646, 8.929, 21.781], [0.101, 0.523, 21.782], [-1.259, 2.876, 21.785], [-2.618, 5.231, 21.791]]}, "structure_relaxed_in_r2scan": {"lattice_angstrom": [[4.659, 2.69, 0.0], [-7.765, 8.069, 0.0], [0.442, -0.891, 38.444]], "species": ["Cu", "Cu", "Cu", "Cu", "Cu", "Cu", "Cu", "Cu", "Au", "Au", "Au", "Au", "Au", "Au", "Au", "Au", "Al", "Al", "Al", "Al", "Al", "Al", "Al", "N", "N", "N", "N", "N", "N", "N", "Al", "Al", "Al", "Al", "Al", "Al", "Al", "N", "N", "N", "N", "N", "N", "N", "Al", "Al", "Al", "Al", "Al", "Al", "Al", "N", "N", "N", "N", "N", "N", "N", "Al", "Al", "Al", "Al", "Al", "Al", "Al", "N", "N", "N", "N", "N", "N", "N", "Al", "Al", "Al", "Al", "Al", "Al", "Al", "N", "N", "N", "N", "N", "N", "N", "Al", "Al", "Al", "Al", "Al", "Al", "Al", "N", "N", "N", "N", "N", "N", "N", "Al", "Al", "Al", "Al", "Al", "Al", "Al", "N", "N", "N", "N", "N", "N", "N", "Al", "Al", "Al", "Al", "Al", "Al", "Al", "N", "N", "N", "N", "N", "N", "N", "Al", "Al", "Al", "Al", "Al", "Al", "Al", "N", "N", "N", "N", "N", "N", "N", "Cu", "Cu", "Cu", "Cu", "Cu", "Cu", "Cu", "Cu", "Au", "Au", "Au", "Au", "Au", "Au", "Au", "Au", "Cu", "Cu", "Cu", "Cu", "Cu", "Cu", "Cu", "Cu", "Au", "Au", "Au", "Au", "Au", "Au", "Au", "Au", "Cu", "Cu", "Cu", "Cu", "Cu", "Cu", "Cu", "Cu", "Au", "Au", "Au", "Au", "Au", "Au", "Au", "Au"], "cartesian_positions_angstrom": [[-1.222, 5.609, -14.712], [-3.55, 4.273, -14.709], [-4.925, 6.62, -14.708], [0.126, 3.247, -14.708], [-2.565, 7.976, -14.704], [2.488, 4.617, -14.7], [1.476, 0.896, -14.703], [3.854, 2.268, -14.695], [1.978, 2.76, -12.782], [-4.426, 8.466, -12.781], [0.609, 5.116, -12.759], [-3.07, 6.103, -12.755], [-0.752, 7.467, -12.717], [-1.707, 3.754, -12.709], [-6.757, 7.128, -12.655], [-0.344, 1.41, -12.647], [0.014, 0.008, -10.296], [-1.54, 2.693, -10.29], [-1.544, 8.076, -10.285], [-3.103, 5.384, -10.266], [0.004, 5.377, -10.262], [-4.665, 8.069, -10.25], [1.549, 2.684, -10.249], [-3.104, 8.966, -9.669], [-3.102, 3.59, -9.669], [3.107, 3.587, -9.669], [-1.548, 6.277, -9.666], [-4.656, 6.28, -9.659], [0.004, 3.586, -9.656], [-6.209, 8.968, -9.651], [-3.103, 8.969, -7.756], [3.11, 3.588, -7.756], [-3.101, 3.587, -7.756], [-1.55, 6.279, -7.755], [-4.656, 6.277, -7.75], [0.002, 3.587, -7.749], [1.554, 0.897, -7.746], [0.003, 5.382, -7.174], [-3.102, 5.38, -7.175], [-1.551, 8.071, -7.173], [-4.655, 8.071, -7.172], [-1.551, 2.69, -7.173], [1.556, 2.692, -7.172], [4.66, 2.69, -7.172], [-4.656, 8.07, -5.266], [-3.104, 5.38, -5.267], [-1.552, 8.07, -5.267], [-1.552, 2.69, -5.266], [0.002, 5.381, -5.267], [0.001, 0.0, -5.266], [1.555, 2.691, -5.266], [1.554, 0.897, -4.687], [-4.657, 6.277, -4.687], [-3.104, 8.967, -4.686], [-3.104, 3.587, -4.687], [-1.552, 6.277, -4.687], [3.107, 3.587, -4.686], [0.001, 3.588, -4.687], [1.553, 0.897, -2.781], [-4.659, 6.276, -2.781], [-3.106, 8.966, -2.781], [-3.106, 3.586, -2.781], [-1.553, 6.276, -2.781], [3.106, 3.586, -2.781], [0.0, 3.586, -2.781], [-4.659, 8.069, -2.193], [-3.106, 5.38, -2.193], [-1.553, 8.069, -2.193], [-1.553, 2.69, -2.193], [0.0, 5.38, -2.193], [0.0, 0.0, -2.193], [1.553, 2.69, -2.193], [-4.659, 8.069, -0.294], [-3.106, 5.38, -0.294], [-1.553, 8.069, -0.294], [-1.553, 2.69, -0.294], [0.0, 5.38, -0.294], [0.0, 0.0, -0.294], [1.553, 2.69, -0.294], [1.553, 0.897, 0.294], [-4.659, 6.276, 0.294], [-3.106, 8.966, 0.294], [-3.106, 3.586, 0.294], [-1.553, 6.276, 0.294], [3.106, 3.586, 0.294], [0.0, 3.586, 0.294], [1.553, 0.897, 2.193], [-4.659, 6.276, 2.193], [-3.106, 8.966, 2.193], [-3.106, 3.586, 2.193], [-1.553, 6.276, 2.193], [3.106, 3.586, 2.193], [0.0, 3.586, 2.193], [-4.659, 8.069, 2.781], [-3.106, 5.38, 2.781], [-1.553, 8.069, 2.781], [-1.553, 2.69, 2.781], [0.0, 5.38, 2.781], [0.0, 0.0, 2.781], [1.553, 2.69, 2.781], [-4.658, 8.07, 4.686], [-3.105, 5.379, 4.688], [-1.552, 8.07, 4.686], [-1.553, 2.69, 4.686], [0.001, 5.38, 4.684], [-0.0, 0.001, 4.688], [1.554, 2.691, 4.684], [1.553, 0.9, 5.264], [-4.658, 6.276, 5.264], [-3.105, 8.967, 5.264], [-3.106, 3.584, 5.269], [-1.55, 6.275, 5.264], [3.104, 3.588, 5.269], [0.001, 3.587, 5.264], [-0.0, 3.586, 7.166], [-1.552, 6.274, 7.169], [1.552, 0.898, 7.169], [-3.106, 8.968, 7.171], [-4.657, 6.275, 7.171], [-3.102, 3.586, 7.178], [3.107, 3.59, 7.178], [0.002, 0.004, 7.743], [-3.101, 5.379, 7.744], [-4.661, 8.07, 7.742], [-1.553, 8.066, 7.743], [-1.544, 2.695, 7.755], [1.547, 2.693, 7.76], [0.0, 5.374, 7.761], [-4.649, 8.067, 9.651], [0.0, 0.008, 9.656], [-3.099, 5.376, 9.657], [-1.549, 8.079, 9.652], [0.016, 5.39, 9.665], [1.569, 2.698, 9.665], [-1.547, 2.693, 9.671], [-3.094, 3.588, 10.187], [-4.651, 6.271, 10.179], [3.112, 3.596, 10.186], [-3.107, 8.975, 10.179], [1.552, 0.897, 10.224], [-1.553, 6.274, 10.233], [-0.004, 3.585, 10.308], [-0.784, 4.62, 12.025], [0.484, 2.435, 12.03], [-2.025, 6.878, 12.049], [-5.942, 8.293, 12.049], [-3.365, 9.239, 12.068], [-4.564, 5.934, 12.069], [2.954, 3.63, 12.095], [-3.154, 3.446, 12.096], [1.061, 4.216, 13.994], [-0.285, 6.574, 14.018], [-1.278, 2.866, 14.03], [2.433, 1.871, 14.021], [0.098, 0.523, 14.026], [-1.635, 8.934, 14.03], [-3.966, 7.59, 14.031], [-2.622, 5.226, 14.027], [-3.49, 9.442, 15.971], [2.904, 3.718, 15.968], [-3.111, 3.372, 15.968], [-4.458, 5.729, 15.972], [-5.817, 8.088, 15.971], [0.582, 2.374, 15.966], [-0.772, 4.722, 15.966], [-2.128, 7.082, 15.971], [-3.974, 7.584, 17.909], [2.429, 1.868, 17.91], [1.066, 4.22, 17.914], [-0.291, 6.574, 17.916], [-1.646, 8.931, 17.917], [0.101, 0.524, 17.915], [-1.261, 2.874, 17.914], [-2.618, 5.228, 17.912], [-3.497, 9.429, 19.859], [2.911, 3.71, 19.859], [-3.104, 3.378, 19.859], [-4.459, 5.738, 19.859], [-5.814, 8.094, 19.861], [0.589, 2.374, 19.862], [-0.776, 4.726, 19.861], [-2.138, 7.079, 19.86], [-3.978, 7.586, 21.818], [2.431, 1.867, 21.819], [1.071, 4.218, 21.807], [-0.289, 6.572, 21.797], [-1.647, 8.928, 21.793], [0.1, 0.523, 21.793], [-1.262, 2.877, 21.796], [-2.622, 5.232, 21.805]]}}, {"contact_face": "(101)", "contact_strains_percent": [2.9, -6.8], "area_angstrom2": 25.1, "formula": "Al27Au12Cu11N27", "electron_barrier_eV": 4.6, "hole_barrier_eV": 1.0, "interface_energy_J_per_m2": 1.81, "rough_electron_barrier_at_the_opposite_face_eV": 2.11, "k_mesh": [6, 6, 1], "largest_force_eV_per_angstrom": 0.081, "relaxation_settled": true, "thickest_mixed_layer_angstrom": 0.0, "contact_atoms": 23, "contact_atoms_over_3.6_angstrom_from_the_semiconductors": 16, "structure_from_the_learned_potential": {"lattice_angstrom": [[4.659, 2.69, 0.0], [-4.659, 2.69, 0.0], [3.734, 0.543, 36.457]], "species": ["Au", "Au", "Cu", "Cu", "Cu", "Au", "Au", "Au", "Al", "Al", "Al", "N", "N", "N", "Al", "Al", "Al", "N", "N", "N", "Al", "Al", "Al", "N", "N", "N", "Al", "Al", "Al", "N", "N", "N", "Al", "Al", "Al", "N", "N", "N", "Al", "Al", "Al", "N", "N", "N", "Al", "Al", "Al", "N", "N", "N", "Al", "Al", "Al", "N", "N", "N", "Al", "Al", "Al", "N", "N", "N", "Cu", "Cu", "Au", "Cu", "Au", "Au", "Cu", "Au", "Au", "Cu", "Cu", "Au", "Au", "Cu", "Cu"], "cartesian_positions_angstrom": [[1.774, 3.559, -15.206], [-0.566, 4.888, -15.208], [-2.888, 3.566, -15.206], [-0.55, 2.208, -15.171], [-1.35, 0.801, -12.93], [0.976, 2.135, -12.752], [-1.367, 3.459, -12.764], [-3.704, 2.138, -12.613], [-1.562, 2.703, -10.265], [0.022, 5.368, -10.252], [1.538, 2.687, -10.255], [-1.547, 0.895, -9.721], [-0.007, 3.581, -9.648], [1.555, 0.901, -9.643], [-1.551, 0.897, -7.755], [-0.003, 3.585, -7.729], [-3.105, 3.588, -7.726], [1.559, 2.695, -7.181], [4.654, 2.692, -7.181], [-1.554, 2.682, -7.178], [-1.553, 2.686, -5.26], [-0.002, 0.001, -5.262], [1.556, 2.692, -5.261], [1.552, 0.896, -4.693], [-1.552, 0.896, -4.687], [-0.0, 3.585, -4.693], [1.553, 0.897, -2.781], [-1.553, 0.897, -2.781], [0.0, 3.586, -2.781], [-1.553, 2.69, -2.193], [0.0, 0.0, -2.193], [1.553, 2.69, -2.193], [-1.553, 2.69, -0.294], [0.0, 0.0, -0.294], [1.553, 2.69, -0.294], [1.553, 0.897, 0.294], [-1.553, 0.897, 0.294], [0.0, 3.586, 0.294], [1.553, 0.897, 2.193], [-1.553, 0.897, 2.193], [0.0, 3.586, 2.193], [-1.553, 2.69, 2.781], [0.0, 0.0, 2.781], [1.553, 2.69, 2.781], [-1.552, 2.689, 4.69], [-0.0, -0.0, 4.687], [1.555, 2.69, 4.69], [1.551, 0.895, 5.263], [-1.551, 0.896, 5.269], [0.0, 3.587, 5.264], [1.55, 0.894, 7.173], [0.001, 3.592, 7.176], [3.109, 3.583, 7.185], [1.548, 2.686, 7.739], [-1.552, 2.693, 7.737], [0.004, 5.38, 7.764], [1.546, 2.676, 9.653], [-1.548, 2.696, 9.649], [0.014, 5.375, 9.7], [3.101, 3.587, 10.14], [0.004, 3.578, 10.191], [-3.094, 3.583, 10.208], [0.006, 3.451, 12.089], [-2.739, 3.602, 12.093], [-1.975, 1.011, 12.272], [1.167, 4.718, 14.271], [-1.189, 3.356, 14.317], [1.17, 2.076, 14.275], [3.577, 3.308, 14.559], [0.365, 0.555, 16.692], [-1.987, 1.894, 16.717], [2.669, 1.89, 16.621], [0.331, 3.25, 16.595], [-0.598, 4.292, 18.94], [1.728, 2.944, 18.933], [-2.93, 2.946, 18.997], [-0.596, 1.595, 18.996]]}, "structure_relaxed_in_r2scan": {"lattice_angstrom": [[4.659, 2.69, 0.0], [-4.659, 2.69, 0.0], [3.647, 0.542, 36.411]], "species": ["Au", "Au", "Cu", "Cu", "Cu", "Au", "Au", "Au", "Al", "Al", "Al", "N", "N", "N", "Al", "Al", "Al", "N", "N", "N", "Al", "Al", "Al", "N", "N", "N", "Al", "Al", "Al", "N", "N", "N", "Al", "Al", "Al", "N", "N", "N", "Al", "Al", "Al", "N", "N", "N", "Al", "Al", "Al", "N", "N", "N", "Al", "Al", "Al", "N", "N", "N", "Al", "Al", "Al", "N", "N", "N", "Cu", "Cu", "Au", "Cu", "Au", "Au", "Cu", "Au", "Au", "Cu", "Cu", "Au", "Au", "Cu", "Cu"], "cartesian_positions_angstrom": [[1.788, 3.569, -15.207], [-0.552, 4.897, -15.211], [-2.865, 3.575, -15.213], [-0.528, 2.217, -15.183], [-1.389, 0.822, -12.936], [0.962, 2.18, -12.732], [-1.409, 3.451, -12.763], [-3.771, 2.181, -12.606], [-1.561, 2.706, -10.276], [0.026, 5.362, -10.246], [1.532, 2.681, -10.258], [-1.55, 0.893, -9.72], [-0.007, 3.576, -9.637], [1.557, 0.898, -9.634], [-1.552, 0.895, -7.769], [-0.003, 3.581, -7.735], [-3.104, 3.586, -7.733], [1.559, 2.693, -7.176], [4.653, 2.691, -7.178], [-1.554, 2.679, -7.172], [-1.553, 2.684, -5.261], [-0.003, 0.0, -5.264], [1.556, 2.691, -5.263], [1.552, 0.896, -4.694], [-1.553, 0.895, -4.687], [0.0, 3.586, -4.694], [1.553, 0.897, -2.781], [-1.553, 0.897, -2.781], [0.0, 3.586, -2.781], [-1.553, 2.69, -2.193], [0.0, 0.0, -2.193], [1.553, 2.69, -2.193], [-1.553, 2.69, -0.294], [0.0, 0.0, -0.294], [1.553, 2.69, -0.294], [1.553, 0.897, 0.294], [-1.553, 0.897, 0.294], [0.0, 3.586, 0.294], [1.553, 0.897, 2.193], [-1.553, 0.897, 2.193], [0.0, 3.586, 2.193], [-1.553, 2.69, 2.781], [0.0, 0.0, 2.781], [1.553, 2.69, 2.781], [-1.55, 2.687, 4.692], [0.003, -0.001, 4.686], [1.557, 2.689, 4.691], [1.555, 0.894, 5.263], [-1.547, 0.893, 5.267], [0.004, 3.587, 5.264], [1.555, 0.891, 7.172], [0.008, 3.59, 7.173], [3.117, 3.58, 7.179], [1.558, 2.684, 7.738], [-1.545, 2.689, 7.735], [0.009, 5.377, 7.771], [1.555, 2.677, 9.646], [-1.54, 2.695, 9.64], [0.022, 5.372, 9.707], [3.11, 3.587, 10.159], [0.01, 3.574, 10.205], [-3.083, 3.586, 10.212], [0.04, 3.311, 12.097], [-2.698, 3.666, 12.09], [-1.992, 1.093, 12.254], [1.152, 4.726, 14.239], [-1.21, 3.359, 14.317], [1.157, 2.089, 14.265], [3.564, 3.313, 14.537], [0.364, 0.567, 16.678], [-1.99, 1.901, 16.704], [2.666, 1.903, 16.598], [0.328, 3.265, 16.573], [-0.635, 4.29, 18.909], [1.695, 2.945, 18.901], [-2.97, 2.949, 18.964], [-0.631, 1.59, 18.967]]}}, {"contact_face": "(100)", "contact_strains_percent": [3.9, -6.8], "area_angstrom2": 58.5, "formula": "Al63Au30Cu30N63", "electron_barrier_eV": 4.34, "hole_barrier_eV": 1.27, "interface_energy_J_per_m2": 1.9, "rough_electron_barrier_at_the_opposite_face_eV": 2.32, "k_mesh": [6, 4, 1], "largest_force_eV_per_angstrom": 0.089, "relaxation_settled": true, "thickest_mixed_layer_angstrom": 0.0, "contact_atoms": 60, "contact_atoms_over_3.6_angstrom_from_the_semiconductors": 42, "structure_from_the_learned_potential": {"lattice_angstrom": [[4.659, 2.69, 0.0], [-7.765, 8.069, 0.0], [2.468, -0.361, 37.829]], "species": ["Au", "Au", "Au", "Au", "Au", "Au", "Cu", "Cu", "Cu", "Cu", "Cu", "Cu", "Au", "Au", "Au", "Au", "Au", "Au", "Al", "Al", "Al", "Al", "Al", "Al", "Al", "N", "N", "N", "N", "N", "N", "N", "Al", "Al", "Al", "Al", "Al", "Al", "Al", "N", "N", "N", "N", "N", "N", "N", "Al", "Al", "Al", "Al", "Al", "Al", "Al", "N", "N", "N", "N", "N", "N", "N", "Al", "Al", "Al", "Al", "Al", "Al", "Al", "N", "N", "N", "N", "N", "N", "N", "Al", "Al", "Al", "Al", "Al", "Al", "Al", "N", "N", "N", "N", "N", "N", "N", "Al", "Al", "Al", "Al", "Al", "Al", "Al", "N", "N", "N", "N", "N", "N", "N", "Al", "Al", "Al", "Al", "Al", "Al", "Al", "N", "N", "N", "N", "N", "N", "N", "Al", "Al", "Al", "Al", "Al", "Al", "Al", "N", "N", "N", "N", "N", "N", "N", "Al", "Al", "Al", "Al", "Al", "Al", "Al", "N", "N", "N", "N", "N", "N", "N", "Cu", "Cu", "Cu", "Cu", "Cu", "Cu", "Au", "Au", "Au", "Au", "Au", "Au", "Cu", "Cu", "Cu", "Cu", "Cu", "Cu", "Au", "Au", "Au", "Au", "Au", "Au", "Cu", "Cu", "Cu", "Cu", "Cu", "Cu", "Au", "Au", "Au", "Au", "Au", "Au", "Cu", "Cu", "Cu", "Cu", "Cu", "Cu"], "cartesian_positions_angstrom": [[-3.914, 8.784, -15.57], [-2.102, 5.643, -15.569], [2.042, 3.851, -15.562], [-0.289, 2.508, -15.561], [0.224, 6.992, -15.549], [-6.242, 7.433, -15.549], [-1.86, 7.878, -14.071], [4.115, 2.951, -14.066], [-0.032, 4.756, -14.067], [1.765, 1.6, -14.069], [-2.379, 3.396, -14.067], [-4.19, 6.533, -14.062], [-3.975, 8.772, -12.628], [-2.141, 5.597, -12.627], [2.011, 3.847, -12.597], [-0.31, 2.487, -12.596], [0.151, 6.988, -12.527], [-6.288, 7.379, -12.526], [-1.53, 8.081, -10.292], [-0.019, 5.428, -10.282], [-3.071, 10.718, -10.283], [-1.534, 2.645, -10.273], [1.523, 2.727, -10.271], [-3.107, 5.356, -10.24], [-4.678, 8.078, -10.239], [-3.082, 3.552, -9.679], [-0.025, 3.633, -9.678], [3.136, 3.54, -9.679], [1.537, 0.932, -9.678], [-4.651, 6.279, -9.67], [-1.566, 6.3, -9.65], [-3.09, 8.942, -9.651], [-0.007, 3.599, -7.746], [3.114, 3.574, -7.746], [-3.1, 3.576, -7.744], [1.547, 0.906, -7.744], [-4.66, 6.276, -7.737], [-1.554, 6.284, -7.73], [-3.1, 8.961, -7.731], [1.548, 2.698, -7.187], [-1.548, 2.681, -7.186], [-3.106, 5.374, -7.184], [-4.664, 8.072, -7.184], [0.0, 5.385, -7.177], [-7.76, 8.066, -7.176], [-1.549, 8.071, -7.166], [-4.66, 8.071, -5.264], [-3.105, 5.377, -5.264], [-1.551, 8.07, -5.256], [-1.551, 2.687, -5.267], [0.001, 5.38, -5.262], [0.001, -0.0, -5.262], [1.552, 2.692, -5.267], [1.553, 0.898, -4.691], [-4.656, 6.277, -4.69], [-3.107, 8.965, -4.69], [-3.104, 3.584, -4.691], [-1.554, 6.275, -4.69], [3.105, 3.585, -4.691], [-0.001, 3.586, -4.691], [1.553, 0.897, -2.781], [-4.659, 6.276, -2.781], [-3.106, 8.966, -2.781], [-3.106, 3.586, -2.781], [-1.553, 6.276, -2.781], [3.106, 3.586, -2.781], [0.0, 3.586, -2.781], [-4.659, 8.069, -2.193], [-3.106, 5.38, -2.193], [-1.553, 8.069, -2.193], [-1.553, 2.69, -2.193], [0.0, 5.38, -2.193], [0.0, 0.0, -2.193], [1.553, 2.69, -2.193], [-4.659, 8.069, -0.294], [-3.106, 5.38, -0.294], [-1.553, 8.069, -0.294], [-1.553, 2.69, -0.294], [0.0, 5.38, -0.294], [0.0, 0.0, -0.294], [1.553, 2.69, -0.294], [1.553, 0.897, 0.294], [-4.659, 6.276, 0.294], [-3.106, 8.966, 0.294], [-3.106, 3.586, 0.294], [-1.553, 6.276, 0.294], [3.106, 3.586, 0.294], [0.0, 3.586, 0.294], [1.553, 0.897, 2.193], [-4.659, 6.276, 2.193], [-3.106, 8.966, 2.193], [-3.106, 3.586, 2.193], [-1.553, 6.276, 2.193], [3.106, 3.586, 2.193], [0.0, 3.586, 2.193], [-4.659, 8.069, 2.781], [-3.106, 5.38, 2.781], [-1.553, 8.069, 2.781], [-1.553, 2.69, 2.781], [0.0, 5.38, 2.781], [0.0, 0.0, 2.781], [1.553, 2.69, 2.781], [-4.658, 8.073, 4.687], [-3.103, 5.38, 4.686], [-1.555, 8.071, 4.684], [-1.549, 2.688, 4.687], [0.001, 5.375, 4.684], [-0.0, 0.001, 4.69], [1.555, 2.688, 4.69], [1.552, 0.894, 5.276], [-4.66, 6.277, 5.256], [-3.107, 8.968, 5.274], [-3.106, 3.583, 5.256], [-1.549, 6.278, 5.262], [3.105, 3.587, 5.276], [0.003, 3.583, 5.274], [-4.663, 6.275, 7.157], [-3.108, 3.584, 7.158], [-1.538, 6.283, 7.169], [-6.212, 8.959, 7.188], [3.1, 3.589, 7.189], [-3.107, 8.973, 7.186], [0.005, 3.581, 7.187], [-3.101, 5.383, 7.703], [-4.653, 8.055, 7.75], [-1.562, 2.699, 7.752], [-1.552, 8.077, 7.752], [0.009, 5.376, 7.753], [-0.008, 0.009, 7.768], [1.556, 2.676, 7.768], [-3.08, 5.393, 9.588], [-4.628, 8.027, 9.661], [-1.573, 2.735, 9.664], [-1.544, 8.085, 9.679], [0.02, 5.375, 9.68], [-0.017, 0.028, 9.692], [1.572, 2.656, 9.693], [-1.544, 6.278, 10.144], [-3.109, 8.978, 10.186], [0.012, 3.573, 10.189], [-6.186, 8.919, 10.224], [3.08, 3.627, 10.224], [-3.132, 3.633, 10.246], [-4.631, 6.228, 10.248], [-4.062, 4.824, 11.793], [-5.877, 8.028, 11.957], [2.474, 4.324, 11.965], [-1.702, 6.188, 12.038], [-3.473, 9.275, 12.047], [0.094, 3.1, 12.048], [-1.99, 3.958, 13.382], [0.372, 5.32, 13.381], [-1.413, 8.412, 13.388], [-3.772, 7.045, 13.389], [-0.151, 0.805, 13.418], [2.186, 2.134, 13.417], [0.096, 3.066, 14.829], [-3.501, 9.297, 14.838], [2.43, 4.392, 14.838], [-1.702, 6.18, 14.851], [-5.844, 7.964, 14.847], [-4.034, 4.834, 14.872], [-0.152, 0.802, 16.357], [-1.962, 3.936, 16.361], [-3.774, 7.077, 16.364], [2.177, 2.148, 16.357], [0.367, 5.283, 16.363], [-1.444, 8.42, 16.366], [0.106, 3.041, 17.827], [-1.705, 6.178, 17.831], [-3.519, 9.32, 17.826], [2.437, 4.386, 17.829], [-4.033, 4.834, 17.835], [-5.848, 7.976, 17.828], [-0.152, 0.8, 19.312], [-1.962, 3.936, 19.315], [-3.777, 7.079, 19.315], [2.176, 2.147, 19.312], [0.366, 5.282, 19.314], [-1.447, 8.423, 19.313], [0.103, 3.041, 20.793], [-1.71, 6.178, 20.791], [-3.52, 9.316, 20.792], [2.437, 4.387, 20.791], [-4.034, 4.836, 20.788], [-5.845, 7.975, 20.79]]}, "structure_relaxed_in_r2scan": {"lattice_angstrom": [[4.659, 2.69, 0.0], [-7.765, 8.069, 0.0], [2.506, -0.341, 37.836]], "species": ["Au", "Au", "Au", "Au", "Au", "Au", "Cu", "Cu", "Cu", "Cu", "Cu", "Cu", "Au", "Au", "Au", "Au", "Au", "Au", "Al", "Al", "Al", "Al", "Al", "Al", "Al", "N", "N", "N", "N", "N", "N", "N", "Al", "Al", "Al", "Al", "Al", "Al", "Al", "N", "N", "N", "N", "N", "N", "N", "Al", "Al", "Al", "Al", "Al", "Al", "Al", "N", "N", "N", "N", "N", "N", "N", "Al", "Al", "Al", "Al", "Al", "Al", "Al", "N", "N", "N", "N", "N", "N", "N", "Al", "Al", "Al", "Al", "Al", "Al", "Al", "N", "N", "N", "N", "N", "N", "N", "Al", "Al", "Al", "Al", "Al", "Al", "Al", "N", "N", "N", "N", "N", "N", "N", "Al", "Al", "Al", "Al", "Al", "Al", "Al", "N", "N", "N", "N", "N", "N", "N", "Al", "Al", "Al", "Al", "Al", "Al", "Al", "N", "N", "N", "N", "N", "N", "N", "Al", "Al", "Al", "Al", "Al", "Al", "Al", "N", "N", "N", "N", "N", "N", "N", "Cu", "Cu", "Cu", "Cu", "Cu", "Cu", "Au", "Au", "Au", "Au", "Au", "Au", "Cu", "Cu", "Cu", "Cu", "Cu", "Cu", "Au", "Au", "Au", "Au", "Au", "Au", "Cu", "Cu", "Cu", "Cu", "Cu", "Cu", "Au", "Au", "Au", "Au", "Au", "Au", "Cu", "Cu", "Cu", "Cu", "Cu", "Cu"], "cartesian_positions_angstrom": [[-3.96, 8.764, -15.576], [-2.143, 5.618, -15.576], [2.001, 3.827, -15.564], [-0.33, 2.485, -15.564], [0.186, 6.966, -15.548], [-6.285, 7.413, -15.548], [-1.898, 7.856, -14.093], [4.071, 2.919, -14.079], [-0.083, 4.734, -14.08], [1.714, 1.575, -14.073], [-2.422, 3.362, -14.076], [-4.244, 6.499, -14.077], [-4.017, 8.728, -12.65], [-2.199, 5.579, -12.651], [1.955, 3.818, -12.598], [-0.361, 2.452, -12.598], [0.104, 6.956, -12.5], [-6.335, 7.349, -12.499], [-1.524, 8.088, -10.277], [-0.009, 5.445, -10.268], [-3.053, 10.721, -10.264], [-1.516, 2.648, -10.273], [1.536, 2.742, -10.274], [-3.1, 5.359, -10.26], [-4.671, 8.084, -10.259], [-3.064, 3.561, -9.671], [-0.011, 3.647, -9.667], [3.154, 3.547, -9.665], [1.554, 0.945, -9.672], [-4.64, 6.287, -9.668], [-1.564, 6.306, -9.641], [-3.086, 8.944, -9.638], [0.002, 3.606, -7.752], [3.124, 3.578, -7.751], [-3.09, 3.581, -7.753], [1.557, 0.914, -7.752], [-4.651, 6.281, -7.749], [-1.551, 6.288, -7.736], [-3.094, 8.963, -7.734], [1.556, 2.704, -7.18], [-1.538, 2.686, -7.179], [-3.1, 5.377, -7.177], [-4.658, 8.076, -7.176], [0.007, 5.393, -7.172], [-7.749, 8.07, -7.172], [-1.541, 8.076, -7.162], [-4.657, 8.072, -5.264], [-3.102, 5.379, -5.264], [-1.547, 8.073, -5.258], [-1.547, 2.69, -5.266], [0.005, 5.384, -5.263], [0.006, 0.002, -5.262], [1.556, 2.695, -5.266], [1.556, 0.902, -4.69], [-4.653, 6.279, -4.688], [-3.103, 8.968, -4.69], [-3.1, 3.587, -4.69], [-1.55, 6.278, -4.69], [3.11, 3.588, -4.691], [0.003, 3.59, -4.691], [1.553, 0.897, -2.781], [-4.659, 6.276, -2.781], [-3.106, 8.966, -2.781], [-3.106, 3.586, -2.781], [-1.553, 6.276, -2.781], [3.106, 3.586, -2.781], [0.0, 3.586, -2.781], [-4.659, 8.069, -2.193], [-3.106, 5.38, -2.193], [-1.553, 8.069, -2.193], [-1.553, 2.69, -2.193], [0.0, 5.38, -2.193], [0.0, 0.0, -2.193], [1.553, 2.69, -2.193], [-4.659, 8.069, -0.294], [-3.106, 5.38, -0.294], [-1.553, 8.069, -0.294], [-1.553, 2.69, -0.294], [0.0, 5.38, -0.294], [0.0, 0.0, -0.294], [1.553, 2.69, -0.294], [1.553, 0.897, 0.294], [-4.659, 6.276, 0.294], [-3.106, 8.966, 0.294], [-3.106, 3.586, 0.294], [-1.553, 6.276, 0.294], [3.106, 3.586, 0.294], [0.0, 3.586, 0.294], [1.553, 0.897, 2.193], [-4.659, 6.276, 2.193], [-3.106, 8.966, 2.193], [-3.106, 3.586, 2.193], [-1.553, 6.276, 2.193], [3.106, 3.586, 2.193], [0.0, 3.586, 2.193], [-4.659, 8.069, 2.781], [-3.106, 5.38, 2.781], [-1.553, 8.069, 2.781], [-1.553, 2.69, 2.781], [0.0, 5.38, 2.781], [0.0, 0.0, 2.781], [1.553, 2.69, 2.781], [-4.657, 8.073, 4.686], [-3.101, 5.382, 4.686], [-1.553, 8.073, 4.683], [-1.549, 2.689, 4.686], [0.004, 5.377, 4.683], [0.001, 0.002, 4.689], [1.556, 2.689, 4.689], [1.555, 0.895, 5.27], [-4.658, 6.279, 5.252], [-3.105, 8.97, 5.268], [-3.103, 3.585, 5.253], [-1.544, 6.28, 5.257], [3.106, 3.588, 5.271], [0.005, 3.584, 5.269], [-4.659, 6.277, 7.152], [-3.104, 3.584, 7.153], [-1.533, 6.286, 7.161], [-6.208, 8.96, 7.18], [3.103, 3.592, 7.181], [-3.103, 8.975, 7.179], [0.01, 3.582, 7.179], [-3.095, 5.385, 7.692], [-4.649, 8.058, 7.747], [-1.557, 2.703, 7.748], [-1.549, 8.08, 7.746], [0.012, 5.375, 7.747], [-0.006, 0.013, 7.764], [1.562, 2.676, 7.765], [-3.074, 5.397, 9.569], [-4.621, 8.026, 9.653], [-1.571, 2.741, 9.655], [-1.542, 8.09, 9.672], [0.025, 5.375, 9.673], [-0.017, 0.035, 9.683], [1.577, 2.655, 9.683], [-1.538, 6.283, 10.142], [-3.108, 8.987, 10.193], [0.019, 3.57, 10.196], [-6.18, 8.914, 10.227], [3.079, 3.637, 10.227], [-3.13, 3.641, 10.221], [-4.622, 6.227, 10.222], [-4.068, 4.82, 11.789], [-5.901, 8.037, 11.97], [2.468, 4.306, 11.976], [-1.715, 6.179, 12.029], [-3.496, 9.294, 12.046], [0.092, 3.067, 12.046], [-2.0, 3.955, 13.385], [0.363, 5.307, 13.382], [-1.426, 8.408, 13.388], [-3.782, 7.044, 13.39], [-0.163, 0.808, 13.446], [2.181, 2.126, 13.444], [0.088, 3.068, 14.834], [-3.503, 9.289, 14.842], [2.417, 4.395, 14.852], [-1.708, 6.177, 14.842], [-5.849, 7.953, 14.861], [-4.044, 4.829, 14.884], [-0.159, 0.802, 16.381], [-1.967, 3.933, 16.377], [-3.778, 7.072, 16.38], [2.172, 2.144, 16.38], [0.36, 5.28, 16.382], [-1.45, 8.416, 16.385], [0.102, 3.039, 17.842], [-1.71, 6.174, 17.839], [-3.522, 9.317, 17.836], [2.435, 4.386, 17.84], [-4.034, 4.832, 17.842], [-5.851, 7.972, 17.837], [-0.154, 0.795, 19.33], [-1.967, 3.937, 19.334], [-3.78, 7.077, 19.332], [2.173, 2.144, 19.328], [0.363, 5.28, 19.331], [-1.449, 8.418, 19.33], [0.102, 3.036, 20.798], [-1.712, 6.176, 20.799], [-3.524, 9.315, 20.799], [2.435, 4.384, 20.797], [-4.036, 4.835, 20.797], [-5.846, 7.973, 20.795]]}}], "run_times": ["structure search with the learned potential PET-MAD, 5 runs (77 to 190 atoms): 465 to 1,116 s each on 16 vCPUs (AMD EPYC).", "r²SCAN relaxation in our DFT code, 4 runs (77 to 190 atoms): 121 to 534 s each on 16 vCPUs (AMD EPYC).", "r²SCAN single point in our DFT code (182 atoms): 1,105 s on 16 vCPUs (AMD EPYC).", "r²SCAN single point in our DFT code, 3 runs (77 to 190 atoms): 82 to 517 s each on 16 vCPUs (AMD EPYC)."]}